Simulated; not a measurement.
{"formula": "Sr6As2PTe", "space_group": "P2_1/c", "property": "magnetic ground state among collinear orders", "method": {"name": "r²SCAN+rVV10", "program": "dft", "known_error": "On metals with no moment on V to Ni or in an f shell in our tests, it told rightly whether a magnet has a net moment or is an antiferromagnet in 4 of 7, gave moments to 7 of 18 that have no magnetic order, and made weak magnets' moments several times too large. Its competing phases and elements may have used any of our builds. Put on one zero, their energies agreed within 0.13 meV per atom in nine of ten, but about one magnetic run in fifty ended in another state."}, "notes": ["The moments are spins alone, and a site's is that within a sphere whose radius is about 0.4 of its atom's shortest bond.", "A label such as Sr3 counts that element's sites, in the structure's order.", "The values with spin–orbit coupling rest on a further run, with no atom moved and the spins started along c. All the others leave it out.", "The polarisation is averaged over about 0.1 eV."], "caution": "Some of these results are doubtful; see the notes after them.", "structure": {"cell": {"a": 7.586, "b": 8.329, "c": 13.583, "beta": 123.82}, "sites": [["Sr", "4e", 0.0821, 0.1978, 0.4158], ["Sr", "4e", 0.2224, 0.6753, 0.4148], ["Sr", "4e", 0.4018, 0.0757, 0.2365], ["As", "4e", 0.203, 0.0947, 0.7473], ["P", "2a", 0, 0, 0], ["Te", "2d", 0.5, 0, 0.5]], "relaxed_in": "r²SCAN+rVV10", "starting_structure": "a calculated one from the Alexandria database"}, "values": {"magnetic_order": "ferromagnetic", "kind_of_order_is_decided_in_this_method": false, "net_moment_μB_per_formula_unit": 0.96, "magnetisation_T": 0.031, "site_moments_μB": {"Sr3": 0.04}, "spin_polarisation_at_fermi_level_percent": 83, "with_spin_orbit": {"net_spin_moment_μB_per_formula_unit": 0.97}, "without_it_on_the_same_k_points": {"net_spin_moment_μB_per_formula_unit": 0.97}, "list_of_orders": [{"order": "parallel spins", "energy_meV_per_magnetic_atom": 0}, {"order": "no moments", "energy_meV_per_magnetic_atom": 17.9}]}, "ground_state": {"method": "r²SCAN+rVV10", "program": "dft", "energy_above_hull_meV_per_atom": 132}, "notes_on_the_results": {"notes": ["By their coarse meshes of k-points, the list's energies can be several meV off.", "The magnetic order is undecided, since a rougher run with opposed spins, which are slight within the atomic spheres, ended near or below parallel spins and wasn't followed up. The values are for the lowest of the other states. DFT often gives a metal weak moments that the real one lacks, so this one's may not be real.", "No state is clearly lower than this one, of those found from seven collinear starts. The list's distances and energies, per Sr, are from rougher runs with fewer k-points, on the structure relaxed from parallel spins. With the two compared states relaxed and with the full k-points, the best other state lies 17.9 meV per Sr higher. Most of the moment lies outside the spheres of the atoms that count as magnetic, so these energies aren't couplings between those atoms' spins. One rougher run, whose opposed spins are slight within the atomic spheres, ended 0.1 meV per Sr above parallel spins, and isn't counted among the other states. So parallel spins may lead by less or not at all.", "It isn't a half-metal: the minority spin has a gap of 1.22 eV, but the Fermi level lies 0.30 eV above it."]}}